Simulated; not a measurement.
{"formula": "Ti4VRu3", "space_group": "Pmmm", "property": "magnetic moments under pressure", "method": {"name": "r²SCAN, from cells of slightly less and more volume with the shape and atoms relaxed, at 0 K", "program": "dft", "known_error": "In our tests of r²SCAN on three strongly magnetic metals, the net moment's fall with pressure was within 12% of the measured one in two of them, but three times too small in YFe₂, and in 29 crystals whose d ln m/d ln V was 1 or more, another meta-GGA found no magnetic order in half, and typically differed by a factor of two in the rest."}, "notes": ["The remaining notes are on the crystal's structure and ground state.", "r²SCAN can give a metal moments that are too large, or that the real one lacks, and can choose the wrong order."], "values": {"log_moment_slope_with_log_volume": 1.64, "hydrostatic_bulk_modulus_GPa": 194}, "structure": {"cell": {"a": 3.085, "b": 4.361, "c": 8.75}, "sites": [["Ti", "1a", 0, 0, 0], ["Ti", "1c", 0, 0, 0.5], ["Ti", "2r", 0, 0.5, 0.2565], ["V", "1f", 0.5, 0.5, 0], ["Ru", "1h", 0.5, 0.5, 0.5], ["Ru", "2s", 0.5, 0, 0.2496]], "relaxed_in": "r²SCAN", "starting_structure": "a calculated one from the Alexandria database"}, "ground_state": {"method": "r²SCAN", "program": "dft", "energy_above_hull_meV_per_atom": 0, "magnetic_order": "antiferromagnetic"}, "notes_on_the_results": {"notes": ["With 2% less and more volume (steps of 0.02 in ln V), and the shape and atoms relaxed, in the same magnetic order, the pressure changes by +4.03 and −3.72 GPa, which is a bulk modulus of 194 GPa. Each 1% of volume changes a by 0.34%, b by 0.34% and c by 0.32%.", "The integral of the spin density's size, which is 0.37 μB per atom, changes by −3.37% when squeezed and by +3.18% when stretched, so d ln m/d ln V is 1.64."]}, "run_times": {"this_property": ["r²SCAN relaxation in a fixed cell, 6 runs (16 atoms, 360 k-points, spin-polarised): from 25 s (1 step) to 95 s (3 steps) on 16 vCPUs (AMD EPYC), summing to 6.3 min."]}}